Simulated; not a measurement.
{"fragment": "COH", "formula": "CHO", "face": "TaSi₂(10-12)", "about": "Part of a network of reactions for the thermal atomic layer deposition of TaSi2 on itself. The slab was cut from the crystal at rev-vdW-DF2's lattice (a = 4.800, c = 6.586 Å), and is 7.6 Å thick, with its lowest 52% of atoms held and Si outermost. In rev-vdW-DF2 it had the lowest surface energy of 24 endings of 6 low-index faces that aren't polar, each in its smallest cell, at chemical potentials midway between those of the film's equilibria with its two neighbouring solids. In rev-vdW-DF2's tests of this slab with Cl, CO and an adatom, a finer k-mesh than the energies' moved an energy of adsorption by up to 0.009 eV (0.6%), a wider cell (where the site was the same) by 0.01 eV (0.7%), and more held layers by 0.06 eV (3.8%), where the percentages are of those energies' mean size.", "method": "Plane-wave PAW DFT. rev-vdW-DF2 made the structures and vibrations, from starts that learned potentials proposed, and r²SCAN+rVV10, optB88-vdW and RPBE are single points on those structures. optB88-vdW is close kin to rev-vdW-DF2, so their agreement shows little, and RPBE has no dispersion, so it binds large fragments too weakly. A star marks what is adsorbed. Each fragment is alone in its cell on a clean face, where a film that grows is crowded and rough. Energies are electronic, with no zero-point energy unless they say so. The slab is Ta27Si60, with its lowest 45 atoms held, in a cell of 1.53 nm² by 22.5 Å, with a dipole correction. Its k-mesh is 2×2 shifted for structures and 3×3 shifted for energies, which are extrapolated from a Gaussian smearing of 0.2 eV. Each energy had a search for lower electronic states. rev-vdW-DF2's also tested for a magnet, and the other methods have spin only where it found one. Free molecules and solids were relaxed in rev-vdW-DF2 too, in cells and meshes of their own, and each method has one cutoff for them and the slab. Atoms count as bonded within 1.22 times the sum of their covalent radii plus 0.1 Å, and hollows of different stacking aren't told apart. Wavenumbers are with the slab held still, so by the reduced mass the stretch of a bond to one of its atoms is too low, by up to about half where that atom is much the lighter.", "search": "The learned potential PET-MAD relaxed 40 starts, which were made by docking it at random sites. It then tried 16 changes to the lowest. Another learned potential relaxed 48 more starts. DFT relaxed 5 of the proposed structures.", "known_errors": ["Against 9 binding energies of H, O and small molecules on Ru, Rh and Ir, derived from measurements, the mean absolute error was 0.33 eV (29% of the mean size) in rev-vdW-DF2, 0.49 (43%) in r²SCAN+rVV10, 0.33 (29%) in optB88-vdW and 0.29 (25%) in RPBE. In rev-vdW-DF2, all of them were too strong. RPBE's error is mostly that of NH₃ and two alkanes, which it binds too weakly or not at all. In rev-vdW-DF2, 7 differences between them of over 0.2 eV (0.61 on average) were 25% off, and 100% had the right sign. So rev-vdW-DF2 missed our pass mark (0.2 eV and 25%, with differences under 50% off and 85% right in sign). Trends between faces are barely tested. No measured case had a halogen, a precursor or a large ligand, or was on Mo or a compound.", "A random 75 early fragments were searched again, about three times as hard and from another seed. In rev-vdW-DF2 that found a state over 0.1 eV lower (3% of a mean formation energy) in 6 of them, by at most 0.8 eV. The larger ones among them had had about 50 to 65 starts on PET-MAD, where later ones have 112."], "first_starts_that_became_something_else_on_PET-MAD": {"CO* + H*": 2}, "formation_energy_eV": {"reaction": "CH4(g) + H2O(g) → COH* + 2.5 H2(g)", "rev-vdW-DF2": 1.73, "r²SCAN+rVV10": 1.97, "optB88-vdW": 1.71, "RPBE": 2.39, "range": "0.68 eV, 35% of their mean size (0.26 eV without RPBE)", "signs": "agree"}, "in_rev-vdW-DF2": {"bonded": "C to 1 Si and 2 Ta", "bonds_to_the_slab_Å": {"C1–Si(s)": [1.91], "C1–Ta(s)": [2.17, 2.25]}, "own_bonds_Å": {"C1–O2": 1.39, "O2–H3": 0.98}, "bader_charge_e": -1.28, "bader_charges_e": {"C1": -0.77, "O2": -1.06, "H3": 0.55}, "work_function_eV": {"clean": 4.94, "with_it": 4.85}, "d_band_centre_of_the_bonded_atoms_when_clean_eV": 0.59, "largest_move_of_a_slab_atom_Å": 0.2, "wavenumbers_cm-1": "164 180 270 361 394 453 1037 1218 3578", "poses_and_their_eV_above_it_on_the_structures_mesh": [["C to 1 Si and 2 Ta", 0.0], ["C to 1 Si and 2 Ta", 0.06], ["C to 2 Si and 1 Ta", 0.14]], "structure_Å": "C1 0.00 0.00 0.15; O2 -0.08 0.53 1.43; H3 0.80 0.43 1.86; Ta(s) -1.30 0.72 -1.54; Ta(s) 1.68 -0.40 -1.17; Si(s) -0.75 -1.70 -0.28"}, "run_times": ["a search for a fragment's poses with the learned potential PET-MAD (90 atoms): 194 s on 16 vCPUs (AMD EPYC).", "relaxations with a learned potential, and not DFT (90 atoms): 13 s on one shared H100.", "rev-vdW-DF2 relaxation of a slab, 6 runs (87 to 90 atoms): 36 to 549 s each on 16 vCPUs (AMD EPYC, Intel Xeon).", "rev-vdW-DF2 single point on a slab, with a search for lower electronic states, 3 runs (87 to 90 atoms): 24 to 335 s each on 16 vCPUs (AMD EPYC).", "r²SCAN+rVV10 single point on a slab, with a search for lower electronic states, 2 runs (87 to 90 atoms): 109 to 635 s each on 16 vCPUs (AMD EPYC, Intel Xeon).", "optB88-vdW single point on a slab, with a search for lower electronic states, 2 runs (87 to 90 atoms): 45 to 356 s each on 16 vCPUs (AMD EPYC, Intel Xeon).", "RPBE single point on a slab, with a search for lower electronic states, 2 runs (87 to 90 atoms): 39 to 44 s each on 16 vCPUs (AMD EPYC).", "rev-vdW-DF2 force constants of an adsorbate by finite differences in the DFT code (90 atoms): 1,219 s on 16 vCPUs (Intel Xeon)."]}